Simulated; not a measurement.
{"formula": "Cs2YPuS4", "space_group": "P2/m", "property": "Bader charges", "method": {"name": "r²SCAN+rVV10, with Bader's analysis of the density", "program": "our DFT code", "known_error": "In our tests on over 100 crystals, our DFT code's and VASP's mean charges of an element differed by 0.01 e in the median, and by about 0.3 e at most, in perchlorates, where our DFT code's match a calculation with all the electrons."}, "notes": ["A Bader charge is not an oxidation state: in a salt it's usually smaller, and in an alloy it also counts how the atoms share the space.", "Our own script averages the atoms' charges, and gives any maximum of the density on a bond between two like atoms of a non-metal or metalloid to those atoms.", "The values leave out spin–orbit coupling.", "The remaining notes are on the crystal's structure and ground state.", "A partly filled 5f shell has several states in r²SCAN, and a calculation can end in one that is up to 0.1 eV per atom above the lowest, with another gap and another ranking of the magnetic orders.", "r²SCAN puts the filled 5f levels of plutonium too high and the empty ones too low, so the real gap may be much wider than r²SCAN's.", "r²SCAN+rVV10 can choose the wrong magnetic order, or give one to a crystal that really has none."], "caution": "The crystal's structure or ground state is in some doubt; see the notes after the results.", "values": {"mean_charges_e": {"Cs": 0.78, "Y": 2.04, "Pu": 1.83, "S": -1.36}, "mean_basin_volumes_Å3": {"Cs": 35.6, "Y": 14.9, "Pu": 20.8, "S": 32.1}}, "structure": {"cell": {"a": 7.117, "b": 4.131, "c": 8.35, "beta": 106.52}, "sites": [["Cs", "1a", 0, 0, 0], ["Cs", "1e", 0.5, 0.5, 0], ["Y", "1f", 0, 0.5, 0.5], ["Pu", "1g", 0.5, 0, 0.5], ["S", "2m", 0.2233, 0, 0.6833], ["S", "2n", 0.2676, 0.5, 0.3161]], "relaxed_in": "r²SCAN+rVV10", "starting_structure": "a calculated one from the Alexandria database"}, "ground_state": {"method": "r²SCAN+rVV10", "program": "our DFT code", "energy_above_hull_meV_per_atom": 3, "magnetic_order": "ferromagnetic", "kind_of_order_is_decided_in_this_method": false}, "notes_on_the_results": {"notes": ["The remaining notes are on the crystal's structure and ground state.", "The ground state's moments on plutonium are the spins alone, without the orbital moments that spin–orbit coupling brings. The real moments on plutonium, and their order, may be quite different, or they may vanish.", "The magnetic order is undecided, since the lowest states are too close to rank with confidence."]}, "run_times": {"this_property": ["Our DFT code, r²SCAN+rVV10 single point with Bader charges (8 atoms, 192 k-points, spin-polarised): 52 s on 16 vCPUs (Intel Xeon)."]}}